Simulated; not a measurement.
{"formula": "ZnTe", "space_group": "F-43m", "property": "a U for most anions' p and metals' d shells, and the gap", "method": {"name": "ACBN0, starting from the crystal as relaxed in r²SCAN+rVV10", "program": "Octopus 16.4; Quantum ESPRESSO 7.5", "run_in": "PBEsol+U by ACBN0", "as_run": ["Octopus calculated a U, less its J, for each shell below, from its own orbitals and occupations by ACBN0, self-consistently in PBEsol, without spin or spin–orbit coupling and with no atom moved."], "by_quantity": ["band gap: PBEsol with ACBN0's U's"], "in_general": "ACBN0 gives most anions' p shells and most metals' filled or filling d shells a U, from their Hartree–Fock energy, self-consistently in PBEsol without spin–orbit coupling. Its orbitals aren't orthogonalised, which can change gaps by 1 eV. A magnet starts from its ground state's order, and its orbitals' states aren't searched. On 67 crystals, four magnetic, our tests missed measured gaps by 0.5 eV on average, and by up to 2.4. Octopus calculates the U's and the bands, and Quantum ESPRESSO checks the gap with the same U's. Our own scripts read the gaps from them."}, "notes": ["Octopus calculated a U, less its J, for each shell below, from its own orbitals and occupations by ACBN0, self-consistently in PBEsol, without spin or spin–orbit coupling and with no atom moved.", "Hubbard U: Zn 3d 18.34 and Te 5p 3.87 eV. No other shell gets one. A state counts towards a U by its share on that shell, so the U is smaller, often by half, where the shell's band mixes with another.", "The band edges were sought on the k-mesh, and at the ground state's own edges and nearest valleys."], "structure": {"cell": {"a": 6.082}, "sites": [["Zn", "4a", 0, 0, 0], ["Te", "4c", 0.25, 0.25, 0.25]], "relaxed_in": "r²SCAN+rVV10", "starting_structure": "a measured one from the Crystallography Open Database"}, "values": {"band_gap_by_ACBN0_in_eV": 2.24, "mean_U_of_the_most_electronegative_anion's_p_shell_by_ACBN0_in_eV": 3.9}, "notes_on_the_results": {"notes": ["Band gap: those U's give 2.24 eV (Quantum ESPRESSO, which checks it, gives 2.27 eV). It is direct. In plain PBEsol, on the same structure, the gap is 1.19 eV."]}, "run_times": {"this_calculation": ["Octopus, PBEsol ACBN0 self-consistent DFT+U ground state with a second run without U (2 atoms, 4×4×4 k-mesh, 26×26×26 real-space grid): 85 s on 16 vCPUs (AMD EPYC)."]}}